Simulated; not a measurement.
{"formula": "Ni2NbAl", "space_group": "Fm-3m", "property": "phonon spectrum", "method": {"name": "harmonic phonons by finite displacements in r²SCAN", "program": "The DFT code for the forces and phonopy 4.13 for the interpolation, with our own scripts for the force constants and sums", "known_error": "In our tests on crystals that r²SCAN makes metals without moments, the entropy at 298 K was typically 2% from the measured one and at worst 13% too low (13 crystals), the highest optical frequency at Γ, without any longitudinal shift, typically 4% and at worst 14% (14), and the zone's boundary wasn't tested."}, "notes": ["The force constants are from frozen waves at 6 distinct wavevectors, on a superlattice that is at least 11 Å across.", "The electrons are smeared by 0.15 eV, which weakens any anomaly that comes from the Fermi surface.", "The sums over the modes are given whether or not the crystal survives to each temperature, and leave out anharmonicity, thermal expansion and the electrons' part.", "The k-points can move a metal's low modes far: in our tests a denser mesh raised one by half in one metal, and made a large imaginary one real in another.", "An instability that the Fermi surface causes between the calculated wavevectors could be missed, as could a weak one to a uniform strain.", "The Debye temperature is that of a Debye spectrum with the same mean frequency, and can lie far from the usual one, which rests on the sound waves.", "The dispersion's lines are in the reciprocal axes of the conventional cell, and run from Γ up to the wave that doubles the primitive cell. A point with * is interpolated, which is least sure for the lowest branches, and can make a real mode imaginary.", "The remaining notes are on the crystal's structure and ground state.", "A real form can lie above another if it is made at high pressure or temperature. DFT can also misrank two forms, as r²SCAN puts rutile above anatase, and hcp Co above bcc."], "values": {"has_imaginary_modes": false, "highest_frequency_cm-1": 329, "optical_frequencies_at_gamma_cm-1": [115, 115, 115, 197, 197, 197, 307, 307, 307], "frequencies_at_zone_boundary_cm-1": {"X": [36, 36, 104, 140, 140, 157, 169, 181, 181, 319, 319, 329], "L": [87, 87, 92, 108, 108, 135, 208, 208, 218, 305, 305, 308]}, "dispersion_cm-1": {"(ζ, 0, 0)": {"ζ = 0": [0, 0, 0, 115, 115, 115, 197, 197, 197, 307, 307, 307], "ζ = 1/4*": [47, 47, 74, 108, 108, 117, 197, 197, 199, 303, 309, 309], "ζ = 1/2": [60, 60, 111, 111, 117, 126, 194, 194, 195, 305, 313, 313], "ζ = 3/4*": [43, 43, 109, 132, 132, 157, 172, 186, 186, 318, 318, 321], "ζ = 1": [36, 36, 104, 140, 140, 157, 169, 181, 181, 319, 319, 329]}, "(ζ, ζ, 0)": {"ζ = 0": [0, 0, 0, 115, 115, 115, 197, 197, 197, 307, 307, 307], "ζ = 1/4*": [33, 65, 88, 108, 117, 123, 194, 195, 204, 304, 305, 310], "ζ = 1/2": [46, 67, 88, 124, 124, 147, 178, 207, 208, 304, 307, 316], "ζ = 3/4*": [41, 77, 110, 116, 131, 133, 169, 191, 204, 313, 317, 325], "ζ = 1": [36, 36, 104, 140, 140, 157, 169, 181, 181, 319, 319, 329]}, "(ζ, ζ, ζ)": {"ζ = 0": [0, 0, 0, 115, 115, 115, 197, 197, 197, 307, 307, 307], "ζ = 1/8*": [31, 31, 75, 110, 113, 113, 195, 199, 199, 307, 307, 307], "ζ = 1/4*": [57, 57, 89, 111, 111, 143, 190, 203, 203, 306, 306, 306], "ζ = 3/8*": [78, 78, 88, 109, 109, 147, 207, 207, 207, 305, 305, 306], "ζ = 1/2": [87, 87, 92, 108, 108, 135, 208, 208, 218, 305, 305, 308]}}, "density_of_states": {"bin_width_cm-1": 20, "percent_of_modes": [0, 1, 7, 9, 7, 10, 12, 4, 3, 12, 9, 0, 0, 0, 0, 22, 3]}, "mean_frequency_cm-1": 177, "mean_frequency_by_element_cm-1": {"Ni": 118, "Nb": 179, "Al": 291}, "debye_temperature_of_the_mean_frequency_K": 339, "widest_gap_cm-1": 84, "branch_groups": [{"branches": 9, "range_cm-1": [0, 218], "kinetic_energy_percent": {"Ni": 65, "Nb": 31}}, {"branches": 3, "range_cm-1": [302, 329], "kinetic_energy_percent": {"Al": 88}}], "zero_point_energy_meV_per_atom": 32.8, "vibrational_free_energy_meV_per_atom": {"50 K": 32, "100 K": 28, "200 K": 9, "298 K": -21, "600 K": -155, "1000 K": -392}, "vibrational_entropy_J_per_K_mol_atoms": {"50 K": 3.9, "100 K": 11.7, "200 K": 24.6, "298 K": 33.6, "600 K": 50.3, "1000 K": 62.9}, "isochoric_heat_capacity_J_per_K_mol_atoms": {"50 K": 7.5, "100 K": 15.2, "200 K": 21.4, "298 K": 23.2, "600 K": 24.5, "1000 K": 24.8}, "isochoric_specific_heat_at_298_K_J_per_g_K": 0.391, "mean_on_site_force_constant_N_per_m": {"Ni": 57, "Nb": 198, "Al": 140}, "rms_displacement_along_one_axis_at_298_K_Å": {"Ni": 0.125, "Nb": 0.075, "Al": 0.079}, "rms_displacement_along_one_axis_at_0_K_Å": {"Ni": 0.054, "Nb": 0.036, "Al": 0.049}}, "measured": ["Measured: Debye temperature 280 K (calorimetric, low-temperature specific heat).", "Measured: Debye temperature 280 K (Heusler).", "Measured: Debye temperature 300 K (Heusler)."], "structure": {"cell": {"a": 5.948}, "sites": [["Ni", "8c", 0.25, 0.25, 0.25], ["Nb", "4a", 0, 0, 0], ["Al", "4b", 0.5, 0.5, 0.5]], "relaxed_in": "r²SCAN", "starting_structure": "a calculated one from the Materials Project"}, "ground_state": {"method": "r²SCAN", "program": "dft", "energy_above_hull_meV_per_atom": 19, "magnetic_order": "none"}, "notes_on_the_results": {"notes": ["The zone's boundary is listed only where a wave doubles the cell. The softest mode there has 86% of its kinetic energy on Ni and 13% on Nb, and moves the atoms mostly across the wavevector. Ni moves furthest.", "The remaining notes are on the crystal's structure and ground state.", "The crystal lies 19 meV per atom above another structure of this formula, one from Alexandria in space group P6_3/mmc."]}, "run_times": {"this_property": ["r²SCAN single point (4 atoms, 3,456 k-points): 16 s on 4 vCPUs (Intel Xeon).", "r²SCAN single point, 11 runs: from 19 s (4 atoms, 3,456 k-points) to 3.8 min (16 atoms, 864 k-points) on 16 vCPUs, summing to 21 min.", "phonopy, phonon spectrum and thermal properties from given force constants (4 atoms): 1 s on 4 vCPUs (AMD EPYC).", "phonopy, phonon density of states from given force constants (4 atoms): 1 s on 4 vCPUs (AMD EPYC).", "phonopy, phonon dispersion from given force constants (4 atoms): 1 s on 4 vCPUs (AMD EPYC).", "Together these used 5.6 vCPU-hours."]}}